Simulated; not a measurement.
{"series": "Responses to fields and strains: ZrO2 with 2 X on cation sites and 1 anion vacancy, in a cell of 32 formula units, as a (111) film at +3% strain", "what_changes": "the element X", "about": "These values are gathered from the members' own records, and the series may have further members that aren't given here. A pair of members is compared in the methods that have both. The methods disagree on it if two put it in opposite orders, each by more than any stated margin, and it's otherwise too close to tell if one is within that margin. Signs are counted likewise. A percentage is null where the mean size is within the margin. Agreement between methods doesn't show that they're right.", "quantities": [{"quantity": "the polar phase's static permittivity normal to the film", "methods_and_checks": ["DFT, for one domain at 0 K, from structures that the learned potential PET-MAD proposed. Each functional has its own relaxations. Against measurements, the static permittivity of stress-free cells in r²SCAN+rVV10 had errors of −31 to +145% (8 values) in HfO2 and its alloys and −11 to +27% (6 values) in ZrO2 and its alloys."], "members": [{"member": "Al", "note": "No value in r²SCAN+rVV10. It distorted past our own limits for counting it as that phase, or changed its variant."}, {"member": "Y", "note": "No value in r²SCAN+rVV10. It relaxed to a structure nearer to the tetragonal phase."}, {"member": "La", "note": "No value in r²SCAN+rVV10. It distorted past our own limits for counting it as that phase, or changed its variant."}, {"member": "Gd", "note": "No value in r²SCAN+rVV10. It relaxed to a structure nearer to the tetragonal phase."}, {"member": "Ga", "note": "In r²SCAN+rVV10 the polar cell lies 27% of the way from the pure phase to the monoclinic phase, so its piezoelectric constants can be far from an undistorted one's.", "r²SCAN+rVV10": 27.7}, {"member": "Sc", "note": "In r²SCAN+rVV10, r²SCAN and PBEsol the polar cell lies 26 to 31% of the way from the pure phase to the tetragonal phase, so its piezoelectric constants can be far from an undistorted one's.", "r²SCAN+rVV10": 35.7, "r²SCAN": 41.0, "PBEsol": 39.2, "LDA": 40.4}]}, {"quantity": "the polar phase's e33, in C/m²", "methods_and_checks": ["DFT, for one domain at 0 K, from structures that the learned potential PET-MAD proposed. Each functional has its own relaxations. Signs are for an axis along the polarisation, as counted from the fluorite structure. This quantity wasn't checked against measurements in HfO2 or ZrO2."], "members": [{"member": "Al", "note": "No value in r²SCAN+rVV10. It distorted past our own limits for counting it as that phase, or changed its variant."}, {"member": "Y", "note": "No value in r²SCAN+rVV10. It relaxed to a structure nearer to the tetragonal phase."}, {"member": "La", "note": "No value in r²SCAN+rVV10. It distorted past our own limits for counting it as that phase, or changed its variant."}, {"member": "Gd", "note": "No value in r²SCAN+rVV10. It relaxed to a structure nearer to the tetragonal phase."}, {"member": "Ga", "note": "In r²SCAN+rVV10 the polar cell lies 27% of the way from the pure phase to the monoclinic phase, so its piezoelectric constants can be far from an undistorted one's.", "r²SCAN+rVV10": -1.24}, {"member": "Sc", "note": "In r²SCAN+rVV10, r²SCAN and PBEsol the polar cell lies 26 to 31% of the way from the pure phase to the tetragonal phase, so its piezoelectric constants can be far from an undistorted one's.", "r²SCAN+rVV10": -2.03, "r²SCAN": -2.83, "PBEsol": -2.23, "LDA": -1.98}]}, {"quantity": "the polar phase's d33 with its plane clamped, in pm/V", "methods_and_checks": ["DFT, for one domain at 0 K, from structures that the learned potential PET-MAD proposed. Each functional has its own relaxations. Signs are for an axis along the polarisation, as counted from the fluorite structure. This quantity wasn't checked against measurements in HfO2 or ZrO2."], "members": [{"member": "Al", "note": "No value in r²SCAN+rVV10. It distorted past our own limits for counting it as that phase, or changed its variant."}, {"member": "Y", "note": "No value in r²SCAN+rVV10. It relaxed to a structure nearer to the tetragonal phase."}, {"member": "La", "note": "No value in r²SCAN+rVV10. It distorted past our own limits for counting it as that phase, or changed its variant."}, {"member": "Gd", "note": "No value in r²SCAN+rVV10. It relaxed to a structure nearer to the tetragonal phase."}, {"member": "Ga", "note": "In r²SCAN+rVV10 the polar cell lies 27% of the way from the pure phase to the monoclinic phase, so its piezoelectric constants can be far from an undistorted one's.", "r²SCAN+rVV10": 2.08}, {"member": "Sc", "note": "In r²SCAN+rVV10, r²SCAN and PBEsol the polar cell lies 26 to 31% of the way from the pure phase to the tetragonal phase, so its piezoelectric constants can be far from an undistorted one's.", "r²SCAN+rVV10": 7.48, "r²SCAN": 11.37, "PBEsol": 9.43, "LDA": 14.02}]}, {"quantity": "the tetragonal phase's static permittivity normal to the film, with its fourfold axis at about 55° to the film's normal", "methods_and_checks": ["DFT, for one domain at 0 K, from structures that the learned potential PET-MAD proposed. Each functional has its own relaxations. Against measurements, the static permittivity of stress-free cells in r²SCAN+rVV10 had errors of −31 to +145% (8 values) in HfO2 and its alloys and −11 to +27% (6 values) in ZrO2 and its alloys."], "members": [{"member": "Al", "note": "In every method the tetragonal cell has distorted with the cell's own period, and only 46 to 57% of the Hf and Zr that could have eight bonds keep them. That can halve its permittivity.", "r²SCAN+rVV10": 30.9, "r²SCAN": 29.5, "PBEsol": 30.2, "LDA": 27.0}, {"member": "Y", "note": "In every method the tetragonal cell has distorted with the cell's own period, and only 11 to 30% of the Hf and Zr that could have eight bonds keep them. That can halve its permittivity.", "r²SCAN+rVV10": 25.9, "r²SCAN": 27.0, "PBEsol": 28.5, "LDA": 24.9}, {"member": "La", "note": "In every method the tetragonal cell has distorted with the cell's own period, and only 11 to 30% of the Hf and Zr that could have eight bonds keep them. That can halve its permittivity. The tetragonal phase's ions don't respond linearly to fields of ±1 MV/cm in r²SCAN+rVV10, so its linear values may hold only for much smaller ones.", "r²SCAN+rVV10": 24.8, "r²SCAN": 25.6, "PBEsol": 25.7, "LDA": 24.0}, {"member": "Gd", "note": "In every method the tetragonal cell has distorted with the cell's own period, and only 23 to 27% of the Hf and Zr that could have eight bonds keep them. That can halve its permittivity.", "r²SCAN+rVV10": 25.5, "r²SCAN": 27.6, "PBEsol": 27.5, "LDA": 24.7}, {"member": "Ga", "note": "In every method the tetragonal cell has distorted with the cell's own period, and only 50 to 57% of the Hf and Zr that could have eight bonds keep them. That can halve its permittivity.", "r²SCAN+rVV10": 29.8, "r²SCAN": 30.7, "PBEsol": 31.1, "LDA": 28.6}, {"member": "Sc", "note": "In every method the tetragonal cell has distorted with the cell's own period, and only 23 to 34% of the Hf and Zr that could have eight bonds keep them. That can halve its permittivity.", "r²SCAN+rVV10": 23.9, "r²SCAN": 24.4, "PBEsol": 25.1, "LDA": 23.8}], "agreement": {"margin": 0.3, "all methods": {"on_each_member's_sign": {"agree": 6, "disagree": 0}, "on_each_pair's_order": {"agree": 12, "disagree": 2, "too_close_to_tell": 1}}, "r²SCAN against r²SCAN+rVV10": {"on_each_member's_sign": {"agree": 6, "disagree": 0}, "on_each_pair's_order": {"agree": 13, "disagree": 2}, "mean_difference": 0.667, "mean_absolute_difference_as_percent_of_the_mean_size": 4.2, "mean_absolute_difference_in_changes_between_members_as_percent_of_their_mean_size": 38.5}, "PBEsol against r²SCAN+rVV10": {"on_each_member's_sign": {"agree": 6, "disagree": 0}, "on_each_pair's_order": {"agree": 14, "disagree": 1}, "mean_difference": 1.22, "mean_absolute_difference_as_percent_of_the_mean_size": 5.4, "mean_absolute_difference_in_changes_between_members_as_percent_of_their_mean_size": 39.5}, "LDA against r²SCAN+rVV10": {"on_each_member's_sign": {"agree": 6, "disagree": 0}, "on_each_pair's_order": {"agree": 12, "disagree": 1, "too_close_to_tell": 2}, "mean_difference": -1.3, "mean_absolute_difference_as_percent_of_the_mean_size": 4.9, "mean_absolute_difference_in_changes_between_members_as_percent_of_their_mean_size": 40.5}}}, {"quantity": "the monoclinic phase's static permittivity normal to the film, with its long axis (when stress-free) at about 55° to the film's normal, its twofold axis at about 55° to the film's normal and the normal within its obtuse angle", "methods_and_checks": ["DFT, for one domain at 0 K, from structures that the learned potential PET-MAD proposed. Each functional has its own relaxations. Against measurements, the static permittivity of stress-free cells in r²SCAN+rVV10 had errors of −31 to +145% (8 values) in HfO2 and its alloys and −11 to +27% (6 values) in ZrO2 and its alloys."], "members": [{"member": "Al", "r²SCAN+rVV10": 20.1, "r²SCAN": 20.4, "PBEsol": 21.1, "LDA": 20.0}, {"member": "Y", "r²SCAN+rVV10": 20.9, "r²SCAN": 21.3, "PBEsol": 21.7, "LDA": 20.4}, {"member": "La", "r²SCAN+rVV10": 22.2, "r²SCAN": 22.6, "PBEsol": 22.9, "LDA": 21.5}, {"member": "Gd", "r²SCAN+rVV10": 21.1, "r²SCAN": 21.5, "PBEsol": 21.9, "LDA": 20.6}, {"member": "Ga", "r²SCAN+rVV10": 22.0, "r²SCAN": 21.8, "PBEsol": 22.4, "LDA": 21.8}, {"member": "Sc", "r²SCAN+rVV10": 21.3, "r²SCAN": 21.7, "PBEsol": 22.1, "LDA": 20.8}], "agreement": {"margin": 0.2, "all methods": {"on_each_member's_sign": {"agree": 6, "disagree": 0}, "on_each_pair's_order": {"agree": 11, "disagree": 1, "too_close_to_tell": 3}}, "r²SCAN against r²SCAN+rVV10": {"on_each_member's_sign": {"agree": 6, "disagree": 0}, "on_each_pair's_order": {"agree": 11, "disagree": 0, "too_close_to_tell": 4}, "mean_difference": 0.283, "mean_absolute_difference_as_percent_of_the_mean_size": 1.6, "mean_absolute_difference_in_changes_between_members_as_percent_of_their_mean_size": 23.6}, "PBEsol against r²SCAN+rVV10": {"on_each_member's_sign": {"agree": 6, "disagree": 0}, "on_each_pair's_order": {"agree": 12, "disagree": 0, "too_close_to_tell": 3}, "mean_difference": 0.75, "mean_absolute_difference_as_percent_of_the_mean_size": 3.5, "mean_absolute_difference_in_changes_between_members_as_percent_of_their_mean_size": 23.6}, "LDA against r²SCAN+rVV10": {"on_each_member's_sign": {"agree": 6, "disagree": 0}, "on_each_pair's_order": {"agree": 12, "disagree": 0, "too_close_to_tell": 3}, "mean_difference": -0.417, "mean_absolute_difference_as_percent_of_the_mean_size": 2.0, "mean_absolute_difference_in_changes_between_members_as_percent_of_their_mean_size": 27.9}}}]}